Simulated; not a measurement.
{"formula": "Sm2DyErN4", "space_group": "P2/m", "property": "refractive index and optical absorption", "method": {"name": "r²SCAN by independent particles, moved to HSE06's gap, without excitons, local fields, phonons or spin–orbit coupling", "program": "our DFT code", "known_error": "We have no test with 4f electrons held in the core, and in our tests on 54 other crystals with direct gaps over 1.2 eV, it missed the refractive index measured below the gap by 3% on average."}, "notes": ["The onsets share the error of HSE06's gap. In our tests on six semiconductors with 4f electrons in the core, HSE06's gap was narrower than the measured one, mostly an edge of absorption, by 0.35 eV on average and by up to 0.6.", "The remaining notes are on the crystal's structure and ground state.", "Sm, Dy and Er are calculated as trivalent, with their 4f electrons held in the core, so those moments and levels are left out. Their PAW files are pslibrary's, regenerated with an added f projector that was set by agreement with VASP.", "Sm's empty 4f level may really lie below the conduction band, and narrow the gap."], "caution": "The crystal's structure or ground state is in some doubt; see the notes after the results.", "values": {"refractive_index_at_long_wavelengths": 3.3, "electronic_permittivity": 10.9, "refractive_index_at_589_nm": 2.82, "refractive_index_at_589_nm_by_polarisation": {"perpendicular to the ab plane": 2.81, "along b": 2.82, "along a": 2.83}, "birefringence_at_long_wavelengths": 0.024, "birefringence_at_589_nm": 0.015, "abbe_number": null, "onset_of_direct_absorption_at_1_per_μm_eV": 0.96, "onset_above_band_gap_eV": 0.24, "onset_of_direct_absorption_at_10_per_μm_eV": 1.1, "direct_absorption_at_589_nm_per_μm": 22, "efficiency_of_an_ideal_solar_cell_0.5_μm_thick_by_direct_absorption_percent": 20.9}, "structure": {"cell": {"a": 6.066, "b": 3.502, "c": 6.071, "beta": 109.46}, "sites": [["Sm", "1a", 0, 0, 0], ["Sm", "1e", 0.5, 0.5, 0], ["Dy", "1f", 0, 0.5, 0.5], ["Er", "1g", 0.5, 0, 0.5], ["N", "2m", 0.2486, 0, 0.7418], ["N", "2n", 0.2543, 0.5, 0.2591]], "relaxed_in": "r²SCAN", "starting_structure": "a calculated one from the Alexandria database"}, "ground_state": {"method": "r²SCAN", "program": "our DFT code", "energy_above_hull_meV_per_atom": 16, "magnetic_order_without_4f_moments": "none"}, "notes_on_the_results": {"notes": ["Every transition is moved up by 0.47 eV, which makes the least direct gap 0.73 eV, as in HSE06. That is also its band gap.", "The transition across r²SCAN's least direct gap, at Γ, is weak: its Kane energy 2|p|²/m is 0.01 eV, as a mean over polarisations. That is summed over the 3 transitions within about 0.03 eV of the lowest. The first transition at that point whose mean Kane energy is 1 eV or more lies 0.30 eV higher.", "The polarisations' onsets lie close together: their spread, from where one reaches 1 per μm to where all do, is 0.02 eV.", "Up to 8 eV, the mean ε₂, smoothed by 0.1 eV, has a peak of 7.7 at 1.3 eV.", "Light of 589 nm lies above the direct gap, so the index there is the real part of a complex one, which we haven't tested and which can change fast with the wavelength. The mean index doesn't rise from 656 nm to 486, where it is 2.93 and 2.67, so it has no Abbe number.", "Sunlight (AM1.5G) offers 59.2 mA/cm² above the band gap of 0.73 eV, of which a film 500 nm thick on a mirror, with no reflection at its front, absorbs 50.9. With only the radiative loss of a perfect absorber with that gap, a film's efficiency would be 20.9%. That is as uncertain as the absorption near the edge.", "The shift exceeds the gap that it corrects, so the strength of the absorption near the edge is uncertain. The 4f electrons of Sm, Dy and Er are held in the core, so every transition from or to them is missing, and the real crystal can absorb light below these onsets.", "The remaining notes are on the crystal's structure and ground state.", "In r²SCAN, a gap as narrow as this crystal's is often half the real one, or less."]}, "run_times": {"this_property": ["Our DFT code, HSE06 single point with band energies, 2 runs (8 atoms, 128 k-points): 3.8 min (bands at 1 k-point) and 5.0 min (bands at 5 k-points) on 16 vCPUs (Intel Xeon).", "Our DFT code, r²SCAN single point with independent-particle optics (8 atoms, 250 k-points, 78 bands, k·p interpolation between the k-points): 56 s on 4 vCPUs (Intel Xeon).", "Our DFT code, r²SCAN single point with independent-particle optics (8 atoms, 250 k-points, 1 k-point for the optics, 31 empty bands): 44 s on 4 vCPUs (Intel Xeon).", "Together these used 2.4 vCPU-hours."]}}